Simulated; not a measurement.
{"formula": "SrYZn2", "space_group": "P4/mmm", "property": "Bader charges", "method": {"name": "r²SCAN, with Bader's analysis of the density", "program": "our DFT code", "known_error": "In our tests on over 100 crystals, our DFT code's and VASP's mean charges of an element differed by 0.01 e in the median, and by about 0.3 e at most, in perchlorates, where our DFT code's match a calculation with all the electrons."}, "notes": ["A Bader charge is not an oxidation state: in a salt it's usually smaller, and in an alloy it also counts how the atoms share the space.", "Our own script averages the atoms' charges, and gives any maximum of the density on a bond between two like atoms of a non-metal or metalloid to those atoms.", "Electrons between the atoms, as in an electride, count as an atom's unless the density has a maximum there."], "structure": {"cell": {"a": 5.268, "c": 3.646}, "sites": [["Sr", "1a", 0, 0, 0], ["Y", "1c", 0.5, 0.5, 0], ["Zn", "2e", 0, 0.5, 0.5]], "relaxed_in": "r²SCAN", "starting_structure": "a calculated one from the Alexandria database"}, "values": {"mean_charges_e": {"Sr": 1.21, "Y": 1.47, "Zn": -1.34}, "mean_basin_volumes_Å3": {"Sr": 19.7, "Y": 19.5, "Zn": 31.0}}, "ground_state": {"method": "r²SCAN", "program": "our DFT code", "energy_above_hull_meV_per_atom": 113, "magnetic_order": "none"}, "run_times": {"this_property": ["Our DFT code, r²SCAN single point with Bader charges (4 atoms, 2,106 k-points): 21 s on 4 vCPUs (Intel Xeon)."]}}